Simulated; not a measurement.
{"formula": "CsK3ZnBi2", "space_group": "P6_3/mmc", "property": "refractive index and optical absorption", "method": {"name": "r²SCAN with spin–orbit coupling, by independent particles, with the shift that would give HSE06's gap without the coupling, and without excitons, local fields or phonons", "program": "dft", "known_error": "In our tests it missed 15 measured gaps of compounds of Tl, Pb or Bi by 0.4 eV on average, mostly too low, and eight refractive indices were 4% too high."}, "notes": ["Each transition is smeared by 0.1 eV, which limits how well an onset is placed.", "The remaining notes are on the crystal's structure and ground state.", "The ground state's two gaps alone don't show whether spin–orbit coupling has inverted the bands.", "Without spin–orbit coupling, the gap in r²SCAN+rVV10 of a compound of Pb, Bi or Po can be far wider than the real one, as it is in PbTe and Bi₂Te₃.", "With spin–orbit coupling a gap in r²SCAN+rVV10 is usually too narrow, unless the bands are inverted, so it needn't be nearer the real one than the gap without."], "caution": "Some of these results are doubtful; see the notes after them.", "structure": {"cell": {"a": 6.214, "c": 17.631}, "sites": [["Cs", "2b", 0, 0, 0.25], ["K", "2a", 0, 0, 0], ["K", "4f", "1/3", "2/3", 0.5978], ["Zn", "2c", "1/3", "2/3", 0.25], ["Bi", "4f", "1/3", "2/3", 0.105]], "relaxed_in": "r²SCAN+rVV10", "starting_structure": "a calculated one, made by putting other elements into a structure from the Materials Project or the Crystallography Open Database and relaxing it with the learned potential PET-OMat"}, "values": {"refractive_index_at_long_wavelengths": 2.69, "electronic_permittivity": 7.22, "refractive_index_at_589_nm": 3.08, "refractive_index_at_589_nm_by_polarisation": {"across c": 2.82, "along c": 3.55}, "birefringence_at_long_wavelengths": 0.734, "birefringence_at_589_nm": 0.732, "abbe_number": null, "onset_of_direct_absorption_at_1_per_μm_eV": 1.24, "onset_above_band_gap_eV": 0.58, "onset_of_direct_absorption_at_10_per_μm_eV": 1.6, "direct_absorption_at_589_nm_per_μm": 17, "efficiency_of_an_ideal_solar_cell_0.5_μm_thick_by_direct_absorption_percent": 14.0}, "ground_state": {"method": "r²SCAN+rVV10", "program": "dft", "energy_above_hull_meV_per_atom": 0, "magnetic_order": "none"}, "notes_on_the_results": {"notes": ["Every transition is moved up by 0.06 eV, which without the coupling would make the least direct gap 1.08 eV, as in HSE06. The coupling narrows r²SCAN's least direct gap by 0.42 eV, to 0.60 eV, which the shift makes 0.67 eV. The band gap is taken as 0.67 eV too, since the change in r²SCAN's would leave the one in HSE06 at 0.69 eV, above that direct gap.", "Direct absorption that is under 1 per μm, but can still matter in a thick piece, begins at the least direct gap of 0.67 eV.", "The polarisations' onsets lie close together: their spread, from where one reaches 1 per μm to where all do, is 0.03 eV.", "Up to 8 eV, the mean ε₂, smoothed by 0.1 eV, has a peak of 9.4 at 3.0 eV.", "Light of 589 nm lies above the direct gap, so the index there is the real part of a complex one, which we haven't tested and which can change fast with the wavelength. The mean index rises by 0.2631 from 656 to 486 nm, for an Abbe number of 7.9, which doesn't count, since the crystal absorbs at or near those wavelengths.", "Sunlight (AM1.5G) offers 61.1 mA/cm² above the band gap of 0.67 eV, of which a film 500 nm thick on a mirror, with no reflection at its front, absorbs 39.7. With only the radiative loss of a perfect absorber with that gap, a film's efficiency would be 14.0%.", "Without the coupling, by the same functional and shift, absorption would reach 1 per μm at 1.56 eV, which is 0.49 eV above its band gap of 1.07 eV; at 589 nm the absorption would be 16 per μm and the index 3.33; a film's efficiency would be 19.8%."]}, "run_times": {"this_property": ["r²SCAN single point, 2 runs (14 atoms): 16 s (32 k-points) and 40 s (108 k-points) on 4 vCPUs (Intel Xeon).", "r²SCAN single point with band energies (14 atoms, 50 k-points, bands at 45 k-points): 11 s on 16 vCPUs (AMD EPYC).", "r²SCAN single point with band energies (14 atoms, 50 k-points, bands at 6 k-points): 20 s on 4 vCPUs (Intel Xeon).", "HSE06 single point with band energies (14 atoms, 50 k-points, bands at 4 k-points): 37 s on 32 vCPUs (Intel Xeon).", "r²SCAN+SOC single point with band energies (14 atoms, 50 k-points, with a search for the band edges over many further k-points): 19 s on 16 vCPUs (Intel Xeon).", "r²SCAN+SOC ground state and band symmetries (14 atoms, 32 k-points): 2.5 min on 16 vCPUs (Intel Xeon).", "r²SCAN+SOC single point with independent-particle optics (14 atoms, 108 k-points, 2,916-point k-mesh for the optics, 352 bands): 9.7 min on 16 vCPUs (AMD EPYC).", "r²SCAN single point with independent-particle optics (14 atoms, 108 k-points, 2,916-point k-mesh for the optics, 176 bands): 2.9 min on 16 vCPUs (Intel Xeon).", "r²SCAN single point with independent-particle optics (14 atoms, 72 k-points, 176 bands, k·p interpolation between the k-points): 2.1 min on 4 vCPUs (Intel Xeon).", "Together these used 4.7 vCPU-hours."]}}